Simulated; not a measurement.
{"series": "A molecule breaks one of a surface atom's bonds (the etchant: F₂; the proton's relay: none; the surface: Si(100)-(2×1), with one F on each dimer atom; the site: 1; the atom's end groups at first: F; the reacting element: Ge; the kind of bond: one to the solid; the earlier steps' gas: F₂)", "what_changes": "the number of earlier steps on that atom, and where an atom has unlike bonds the one that breaks", "about": "These values are gathered from the members' own records, and the series may have further members that aren't given here. A pair of members is compared in the methods that have both. The methods disagree on it if two put it in opposite orders, each by more than any stated margin, and it's otherwise too close to tell if one is within that margin. Signs are counted likewise. A percentage is null where the mean size is within the margin. Agreement between methods doesn't show that they're right.", "quantities": [{"quantity": "the reaction energy, in eV", "methods_and_checks": ["Plane-wave PAW DFT on slabs in the DFT code, with no zero-point terms. A learned potential proposed the structures, r²SCAN+rVV10 converged them, and any other method is a single point on those. Where 17 saddles from the same search were set against experiments, mostly for small molecules on silicon and metals, r²SCAN+rVV10's energy from the gas was off by 0.38 eV on average (70% of their mean size), and too low in 16. Against seven measured activation energies of eliminations from silanes, halodisilanes and germanes in the gas, r²SCAN+rVV10 with zero-point terms was off by 0.18 eV on average (8%), and missed our mark on the changes between like reactions (0.28 eV off, or about 100% of their mean size). On those molecules ωB97M-V (7%) and CCSD(T) (5%) met our marks. The highest step of one atom's removal didn't predict the measured activation energies of eight whole etches of Si and SiO₂, and missed our mark. Three of those, all by halogens or their atoms, had a stage for which no path to a stable product was found, and the other five were off by 0.8 eV on average (about 80%). RPBE has no dispersion term, so can put a state that dispersion binds, as it does a large adsorbed molecule, far too high. The methods' agreement is therefore also counted without it."], "members": [{"member": "0, (*Si)₂(*SiF)GeF, bond to *Si (a back bond)", "note": "Its own record lists a doubt. A search for the etchant's first reaction there has a record of its own.", "r²SCAN+rVV10": -6.43, "HSE06-D3(BJ)": -6.08, "rev-vdW-DF2": -6.04, "RPBE": -5.38, "ωB97M-V": -6.45}, {"member": "0, (*Si)₂(*SiF)GeF, bond to *SiF (a dimer bond)", "note": "Its own record lists a doubt. A search for the etchant's first reaction there has a record of its own.", "r²SCAN+rVV10": -7.67, "HSE06-D3(BJ)": -7.36, "rev-vdW-DF2": -7.18, "RPBE": -6.45, "ωB97M-V": -7.74}, {"member": "1, (*Si)₂GeF₂, bond to *Si (a back bond)", "note": "Its own record lists a doubt. A search for the etchant's first reaction there has a record of its own. It's to the lowest product found.", "r²SCAN+rVV10": -6.89, "HSE06-D3(BJ)": -6.56, "rev-vdW-DF2": -6.46, "RPBE": -5.81, "ωB97M-V": -6.95}, {"member": "2, (*Si)GeF₃, bond to *Si (a back bond)", "note": "Its own record lists a doubt. A search for the etchant's first reaction there has a record of its own. Earlier steps left its group in a pit, and the value includes the relief of any strain there.", "r²SCAN+rVV10": -6.17, "HSE06-D3(BJ)": -6.13, "rev-vdW-DF2": -5.92, "RPBE": -6.51, "ωB97M-V": -6.2}], "agreement": {"margin": 0.03, "all methods but RPBE": {"on_each_member's_sign": {"agree": 4, "disagree": 0}, "on_each_pair's_order": {"agree": 5, "disagree": 1}}, "all methods": {"on_each_member's_sign": {"agree": 4, "disagree": 0}, "on_each_pair's_order": {"agree": 3, "disagree": 3}}, "HSE06-D3(BJ) against r²SCAN+rVV10": {"on_each_member's_sign": {"agree": 4, "disagree": 0}, "on_each_pair's_order": {"agree": 5, "disagree": 1}, "mean_difference": 0.257, "mean_absolute_difference_as_percent_of_the_mean_size": 3.8, "mean_absolute_difference_in_changes_between_members_as_percent_of_their_mean_size": 19.2}, "rev-vdW-DF2 against r²SCAN+rVV10": {"on_each_member's_sign": {"agree": 4, "disagree": 0}, "on_each_pair's_order": {"agree": 6, "disagree": 0}, "mean_difference": 0.39, "mean_absolute_difference_as_percent_of_the_mean_size": 5.7, "mean_absolute_difference_in_changes_between_members_as_percent_of_their_mean_size": 15.3}, "ωB97M-V against r²SCAN+rVV10": {"on_each_member's_sign": {"agree": 4, "disagree": 0}, "on_each_pair's_order": {"agree": 6, "disagree": 0}, "mean_difference": -0.045, "mean_absolute_difference_as_percent_of_the_mean_size": 0.7, "mean_absolute_difference_in_changes_between_members_as_percent_of_their_mean_size": 3.6}, "RPBE against r²SCAN+rVV10": {"on_each_member's_sign": {"agree": 4, "disagree": 0}, "on_each_pair's_order": {"agree": 3, "disagree": 3}, "mean_difference": 0.752, "mean_absolute_difference_as_percent_of_the_mean_size": 13.6, "mean_absolute_difference_in_changes_between_members_as_percent_of_their_mean_size": 95.0}}}]}